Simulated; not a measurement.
{"fragment": "H2", "formula": "H2", "covered_by": "Me-amd*, 3 in the cell, or 1.9 a nm²", "abbreviations": {"Me-amd": "N,N'-dimethylacetamidinate, C4H9N2"}, "face": "Ru(0001)", "about": "Part of a network of reactions for the thermal atomic layer deposition of Ru on itself. The slab was cut from the crystal at rev-vdW-DF2's lattice (a = 2.711, c = 4.276 Å), and is 6.4 Å thick, with its lowest 50% of atoms held. In rev-vdW-DF2's tests of this slab with Cl, CO and an adatom, a finer k-mesh than the energies' moved an energy of adsorption by up to 0.01 eV (0.5%), a wider cell (where the site was the same) by 0.01 eV (0.6%), and more held layers by 0.07 eV (3.3%), where the percentages are of those energies' mean size.", "method": "Plane-wave PAW DFT in our DFT code. rev-vdW-DF2 made the structures and vibrations, from starts that learned potentials proposed, and r²SCAN+rVV10, optB88-vdW and RPBE are single points on those structures. optB88-vdW is close kin to rev-vdW-DF2, so their agreement shows little. RPBE has no dispersion, so it binds large fragments too weakly, to the slab and to each other. A star marks what is adsorbed. Energies are electronic, with no zero-point energy unless they say so. PET-MAD ran with D3 dispersion. The slab is Ru100, with its lowest 50 atoms held, in a cell of 1.59 nm² by 25 Å, with a dipole correction. Its k-mesh is 2×2 shifted for structures and 3×3 shifted for energies, which are extrapolated from a Gaussian smearing of 0.2 eV. Each energy had a search for lower electronic states. rev-vdW-DF2's also tested for a magnet, and the other methods have spin only where it found one. In a bond or a structure the slab's atoms are marked (s) and the layer's (l), and z is from the slab's highest atom under the layer alone. Atoms count as bonded within 1.22 times the sum of their covalent radii plus 0.1 Å, and hollows of different stacking aren't told apart. Wavenumbers are with the slab held still, so by the reduced mass the stretch of a bond to one of its atoms is too low, by up to about half where that atom is much the lighter. The layer is held still too, so the stretch of a heavy atom's bond to one of its light atoms can be several times too low. The layer's copies are spectators, and whatever the equation names is added to them. Every structure has that same count, which stay whole on the slab but are arranged anew, and its energy is taken against the layer alone, as its own search arranged it, which needn't be the lowest way. What is added can squeeze the spectators into the rest of a small cell, which can cost more than on a wide face at this coverage. Only a metal atom that is added, bare or in a complex, may bond to spectators, and not if one of its ligands is their like. Any other bond to one counts as another species, and so as another step. Whether such a layer would form, or last at a process's temperature, isn't tested here.", "the_layer_alone_in_rev-vdW-DF2": {"copies_by_their_bonds": {"N to 1 Ru; N to 2 Ru": 2, "N to 1 Ru (×2)": 1}}, "known_errors": ["Against 9 binding energies of H, O and small molecules on Ru, Rh and Ir, derived from measurements, the mean absolute error was 0.33 eV (29% of the mean size) in rev-vdW-DF2, 0.49 (43%) in r²SCAN+rVV10, 0.33 (29%) in optB88-vdW and 0.29 (25%) in RPBE. In rev-vdW-DF2, all of them were too strong. RPBE's error is mostly that of NH₃ and two alkanes, which it binds too weakly or not at all. In rev-vdW-DF2, 7 differences between them of over 0.2 eV (0.61 on average) were 25% off, and 100% had the right sign. So rev-vdW-DF2 missed our pass mark (0.2 eV and 25%, with differences under 50% off and 85% right in sign). Trends between faces are barely tested. No measured case had a halogen, a precursor or a large ligand, or was on Mo or a compound.", "That check is of clean faces. Among spectators only two values were checked, water's binding among O on Ru and CO's barrier to burning among O on Rh (with 0.44 of a layer, against the measured 0.5), and the mean absolute error was 0.18 eV (20% of the mean size) in rev-vdW-DF2, 0.33 (37%) in r²SCAN+rVV10, 0.18 (21%) in optB88-vdW and 0.27 (30%) in RPBE. These are too few for a pass.", "A lower arrangement may exist. A fragment that is no step's reactant has seldom had such a start.", "Of 161 random states and tops on covered faces, a search twice as long from another seed found one lower by over 0.1 eV for 29 (18%), by 1.12 eV at most, and only a higher one for 25. It found one for 1 of the 2 that had none.", "In 14 random cases with no spin in the narrower cells, VASP's r²SCAN+rVV10 gave the saddles' heights over their two ends within 0.008 eV of this program's on average (1.0% of their mean size), and 0.04 eV at worst."], "search": "The learned potential PET-MAD relaxed 56 starts, and then 32 changes to the lowest. The starts brought the free molecule down onto the layer or into a hole in it, or took its poses from the clean face, so a lower form may lie behind a barrier. Another learned potential relaxed the lowest again. DFT relaxed 5 of the proposed structures.", "reaction": "H2(g) → H2*", "its_energy_eV": {"covered": {"rev-vdW-DF2": -0.48, "r²SCAN+rVV10": -0.65, "optB88-vdW": -0.43, "RPBE": -0.13, "range": "0.52 eV, 123% of their mean size (0.22 eV without RPBE)", "signs": "agree"}, "clean": {"rev-vdW-DF2": -0.52, "r²SCAN+rVV10": -0.69, "optB88-vdW": -0.44, "RPBE": -0.28}}, "rise_from_the_clean_face_eV": {"rev-vdW-DF2": 0.04, "r²SCAN+rVV10": 0.04, "optB88-vdW": 0.01, "RPBE": 0.15, "range": "0.14 eV, of values near zero (0.03 eV without RPBE)", "signs": "too near zero to tell"}, "entrance": "PET-MAD pressed the molecule through the layer onto the slab and lifted it off in several ways, and DFT relaxed only the highest point of the lowest one or two, with the height of its centre held and springs that keep its bonds from stretching far, which can raise it. A point whose layer then moved by over 0.8 Å is passed over, so the easiest way in may be lower. It lay 4.6 Å from the slab, and at 0.02 eV against the free molecule in rev-vdW-DF2. So no clear barrier over the gas was seen, but the potential may hide one further in.", "in_rev-vdW-DF2": {"bonded": "H to 1 Ru (×2)", "bonded_on_the_clean_face": "H to 1 Ru (×2)", "bonds_to_the_slab_Å": {"H1–Ru(s)": [1.71], "H2–Ru(s)": [1.71]}, "own_bonds_Å": {"H1–H2": 0.98}, "bader_charge_e": -0.12, "bader_charges_e": {"H1": -0.05, "H2": -0.07}, "work_function_eV": {"the_layer_alone": 3.1, "with_it": 3.07}, "wavenumbers_cm-1": "169 246 331 607 1799 1976", "to_the_nearest_spectators_Å": ["H2–H(l) 2.68", "H2–H(l) 3.48", "H1–H(l) 4.73"], "structure_Å": "H1 0.00 0.00 1.64; H2 -0.26 -0.95 1.68; Ru(s) -0.22 -0.51 0.03; H(l) -2.94 -0.86 1.93; H(l) 1.01 -3.86 3.10; H(l) -2.90 3.72 1.95"}, "notes": ["Some of the clean face's values are from a cell of another width."], "doubts": ["Some of these results are doubtful; see the notes after them."], "notes_on_the_results": {"doubts": ["On PET-MAD 9 of 40 starts of H2* on the clean face broke up, so it may split as it lands. Its state is only the lowest that stayed whole."]}, "run_times": ["a search for a fragment's layers with the learned potential PET-MAD (220 atoms): 5,787 s on 16 vCPUs (AMD EPYC).", "anneals by molecular dynamics, and relaxations with a learned potential, and not DFT (145 atoms): 132 s on one shared H100.", "relaxations with a learned potential, and not DFT, 2 runs (145 to 147 atoms): 2 to 3 s each on one shared H100.", "rev-vdW-DF2 relaxation of a slab in our DFT code, 9 runs (145 to 147 atoms): 208 to 1,541 s each on 16 vCPUs (AMD EPYC, Intel Xeon).", "rev-vdW-DF2 single point on a slab in our DFT code, with a search for lower electronic states, 6 runs (145 to 147 atoms): 79 to 1,987 s each on 16 vCPUs (AMD EPYC, Intel Xeon).", "a search for a fragment's poses with the learned potential PET-MAD (102 atoms): 235 s on 16 vCPUs (AMD EPYC).", "a search for a fragment's poses among spectators with the learned potential PET-MAD (147 atoms): 1,363 s on 16 vCPUs (AMD EPYC).", "r²SCAN+rVV10 single point on a slab in our DFT code, with a search for lower electronic states, 4 runs (145 to 147 atoms): 352 to 513 s each on 16 vCPUs (AMD EPYC).", "optB88-vdW single point on a slab in our DFT code, with a search for lower electronic states, 4 runs (145 to 147 atoms): 139 to 268 s each on 16 vCPUs (AMD EPYC, Intel Xeon).", "RPBE single point on a slab in our DFT code, with a search for lower electronic states, 4 runs (145 to 147 atoms): 77 to 227 s each on 16 vCPUs (AMD EPYC, Intel Xeon).", "rev-vdW-DF2 force constants of an adsorbate by finite differences in our DFT code (147 atoms): 712 s on 16 vCPUs (Intel Xeon).", "rev-vdW-DF2 relaxation with a molecule's height held in our DFT code, with the learned potential PET-MAD choosing the steps, 2 runs (147 atoms): 153 to 221 s each on 16 vCPUs (AMD EPYC, Intel Xeon)."]}